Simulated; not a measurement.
{"formula": "Zn5Se4S", "space_group": "R3m", "property": "point defect", "of": {"defect": "F on S's site"}, "method": {"name": "r²SCAN supercell at one k-point, searched from several starting structures in PBEsol, corrected for its size, and set against HSE06's band edges", "program": "VASP 6.6.1, with our DFT code for the band edges and the permittivity, and pydefect 0.10.1 for the correction", "known_error": "Twenty donors' levels were 0.15 eV from measured ones on average, but the seven deeper than 0.1 eV were 0.4 off and the worst 1.4; formation energies were 0.5 eV off for Schottky and Frenkel pairs, nearly all in halides, and a like calculation of neutral oxygen vacancies was 0.8 eV off."}, "notes": ["Charges from +1 to −1 were calculated, in a supercell of 70 atoms whose images lie 10.5 Å apart. There, at one mean-value k-point, away from Γ, VASP relaxed nine defect structures with PBEsol, and then, with r²SCAN, the best at each charge that the defect held. A relaxation stops, often at its first step in the second functional, once it is predicted to gain under 4 meV more in the first or 8 meV in the second, and that gain is counted. One that runs out of steps may have up to 50 meV left. The size correction (after Kumagai and Oba) uses a static permittivity of 9.3 to 9.4 by axis.", "The remaining notes are on the crystal's structure and ground state.", "The gap in r²SCAN is typically 20 to 30% too narrow, by our tests."], "caution": "Some of these results are doubtful; see the notes after them.", "values": {"host_band_gap_eV": 2.45, "stable_charges": [1, -1], "transition_levels": [{"charges": "+1/-1", "above_valence_band_eV": 1.93, "below_conduction_band_eV": 0.52}], "formation_energy_with_fermi_level_at_valence_band_top_eV": {"+1": -0.34, "-1": 3.51}, "formation_energy_with_fermi_level_in_mid_gap_eV": 0.88, "growth_for_these_energies": {"favours_the_defect": "most", "chemical_potentials_from_elements_at_0_K_eV": {"F": -3.89, "S": -1.96}, "in_equilibrium_with": ["the phases into which the crystal would decompose, in its place", "elemental Zn", "solid ZnSe from the Materials Project", "solid ZnF₂ from the Materials Project"]}}, "structure": {"cell": {"a": 3.967, "c": 48.6}, "sites": [["Zn", "3a", 0, 0, 0], ["Zn", "3a", 0, 0, 0.1978], ["Zn", "3a", 0, 0, 0.3956], ["Zn", "3a", 0, 0, 0.5988], ["Zn", "3a", 0, 0, 0.7968], ["Se", "3a", 0, 0, 0.1474], ["Se", "3a", 0, 0, 0.5484], ["Se", "3a", 0, 0, 0.7464], ["Se", "3a", 0, 0, 0.9495], ["S", "3a", 0, 0, 0.3476]], "relaxed_in": "r²SCAN", "starting_structure": "a calculated one from the Materials Project"}, "ground_state": {"method": "r²SCAN", "program": "our DFT code", "energy_above_hull_meV_per_atom": 8, "magnetic_order": "none"}, "repeats": [{"of": "the study of a defect", "report": ["With r²SCAN, our DFT code recomputed the charge states that are stable or nearly so, on VASP's structures, with its own PAW files and elemental energies. The conditions of growth, the permittivity and HSE06's shift of the band edges weren't recomputed. Our DFT code's orbitals weren't examined, so VASP's runs decide which states count, and which of them move with a band edge. VASP's values are in brackets. Counting from the valence-band top, it has (+1/−1) at 1.93 eV (1.93 eV). The defect's formation energy in mid-gap is 0.94 eV (0.88 eV). In our DFT code the defect's light has no value, since the (+1/0) level isn't more than 0.15 eV inside the gap.", "The repeat doesn't remove any doubt that the notes give."], "run_times": {"this_calculation": ["Our DFT code, r²SCAN single point, 5 runs (70 atoms, 1 k-point): from 55 s (charged cell) to 2.1 min (spin-polarised) on 4 vCPUs (AMD EPYC), summing to 5.8 min.", "pydefect, finite-size charge corrections, 3 runs: 3 s each on 4 vCPUs (AMD EPYC), summing to 9 s.", "Our DFT code, r²SCAN single point with band energies, 2 runs (10 atoms, 100 k-points): 17 s (bands at 26 k-points) and 20 s (bands at 17 k-points) on 4 vCPUs (AMD EPYC).", "Together these used 26 vCPU-minutes."]}}], "notes_on_the_results": {"notes": ["Aligned by the mean electrostatic potential, HSE06's valence-band top lies 0.34 eV below r²SCAN's, and its conduction-band bottom 0.21 eV above r²SCAN's, whose gap is 1.90 eV with the supercell's settings. Unless it is said below, a deep level stays put while those edges move, so its depth changes by that edge's shift.", "The level (+1/−1) takes more than one electron at once (negative U), and there the charge 0 lies 0.37 eV higher with its electron self-trapped (and its self-interaction taken out).", "At a charge of +1, it has 2 Zn at 2.01 Å, where S had 4 Zn at 2.33 to 2.39 Å (of which 2 Zn are now 3.45 Å away), and lies 0.7 Å off the site. At a charge of −1, it has 3 Zn at 2.04 to 2.51 Å, where S had 4 Zn at 2.33 to 2.39 Å (of which 1 Zn is now 3.20 Å away), and lies 1.1 Å off the site, and one Zn atom has moved 0.9 Å towards the defect's site.", "These energies put the crystal 8 meV per atom above its competing phases of other formulas, which is within the functional's error, so it is taken as level with them, which narrows the chemical potentials' range or fixes them.", "The following capture's numbers are only for information, and aren't settled, since one of its two states is never stable. At a charge of 0 the defect can capture a hole from the valence-band top, which frees 2.30 eV. The atoms then move, by 7.1 amu^½ Å in mass-weighted distance, and give 0.96 eV to phonons, so the emission peaks at 1.33 eV. Of that relaxation, 0.09 eV is the correction for the cell's size, mostly for the ions' polarisation beyond it. The motion and its forces are only those within the cell. By the forces that set off that motion, the phonons' mean energy is 21 meV, and so the Huang–Rhys factor is 46. That makes the band 0.33 eV wide at half its height in the cold, and 0.54 eV at 300 K. The two states' parabolas cross 0.46 eV up, which is the classical barrier to capture without light. Any error in HSE06's gap passes into these energies. This capture is at the level (+1/0), 2.30 eV above the valence-band top and 0.16 eV below the conduction-band bottom. That isn't among the levels above, since the state at a charge of 0 misses being stable by 0.37 eV where it comes nearest. In that state the electron traps itself. 40% of its orbital is on one Zn, with 15% in all on two S and 7% on one Se nearby. The Zn's 2 bonds to S, of 2.29 Å, lengthen by 0.16 Å, and its bond to Se, of 2.38 Å, lengthens by 0.18 Å. The Zn moves 0.74 Å relative to those neighbours.", "With the Fermi level at the valence-band top, the formation energy is 1.95 eV at a charge of 0. By these runs that charge is never stable.", "F₂ is taken as no richer than at 1000 K and 1 bar, and all else is at 0 K. With the Fermi level less than 0.34 eV above the valence-band top its energy is below zero, so it would form until it had pushed the Fermi level back.", "Only the nearest neighbours are listed, so longer bonds may be left out. HSE06 often makes so wide a gap too narrow, by a few tenths of an eV or, in the widest, by over 2 eV, so levels may lie further from one edge or both than is given, and one just inside the true gap may be missed. The edges' error also passes into the formation energies of charged states, and of those with a shallow or localised carrier."]}, "run_times": {"this_property": ["Our DFT code, r²SCAN single point (10 atoms, 49 k-points): 9 s on 4 vCPUs (AMD EPYC).", "Our DFT code, HSE06 single point (10 atoms, 49 k-points): 25 s on 16 vCPUs (AMD EPYC).", "Our DFT code, r²SCAN single point with band energies (10 atoms, 100 k-points, bands at 4 k-points): 13 s on 4 vCPUs (AMD EPYC).", "Our DFT code, r²SCAN DFPT Γ-point phonons, permittivity and Born charges with their ground state (10 atoms, 100 k-points, further k-points of its own for the field's response): 76 s on 16 vCPUs (AMD EPYC).", "pydefect, finite-size charge corrections, 12 runs: 2 to 3 s each on 4 vCPUs (AMD EPYC), summing to 28 s.", "Its runs, timed or not, include those on the perfect crystal, and any on an element, but not those behind its hull of competing phases."]}}